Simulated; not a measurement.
{"material": "amorphous As₄₁Ge₁₈Te₄₁", "nominal_atomic_percent": {"As": 41.0, "Ge": 18.0, "Te": 41.0}, "how_its_cells_were_made": "A learned potential (a NEP) cooled 6 melts of about 100 atoms (starting temperature 1200 K) at 0.7 K/ps, under 0.3 GPa, and another, PET-MAD, annealed them. VASP, in r²SCAN+rVV10 without spin, then relaxed each glass's atoms and volume at 0 K. The melts were cooled under a load, which was chosen to bring six trial glasses near their measured densities. So fast a quench leaves more disorder than a real glass has, and the composition may really crystallise or unmix.", "cell": "Number 2 of 6. One cell's values scatter about the glass's.", "atoms_in_the_cell": {"As": 42, "Ge": 18, "Te": 42}, "structure": {"method": "A learned potential's quench, last relaxed in r²SCAN+rVV10 by our DFT code.", "cubic_cell_side_angstrom": 14.674, "positions_angstrom": {"As": [[4.98, 12.98, 11.09], [0.0, 5.35, 13.96], [9.15, 8.61, 6.91], [11.63, 1.39, 10.92], [2.68, 7.19, 5.74], [5.6, 7.2, 13.18], [8.46, 14.39, 6.43], [13.88, 7.64, 13.31], [9.05, 5.28, 5.92], [4.83, 12.76, 0.69], [5.0, 0.11, 13.89], [10.82, 10.88, 2.63], [9.88, 11.6, 13.97], [10.38, 10.42, 11.79], [7.58, 9.77, 0.76], [1.78, 0.5, 11.59], [9.95, 1.49, 4.25], [5.72, 5.91, 7.69], [0.3, 11.93, 4.07], [0.84, 12.96, 11.28], [5.55, 6.27, 0.82], [2.31, 6.15, 13.55], [2.52, 0.14, 13.99], [7.25, 4.07, 7.11], [3.15, 3.81, 10.72], [12.66, 7.2, 11.2], [12.63, 9.6, 7.02], [2.56, 12.36, 14.41], [3.13, 14.14, 8.11], [6.36, 11.74, 7.3], [6.26, 13.59, 5.65], [11.93, 12.19, 10.82], [3.91, 0.37, 10.28], [3.38, 9.89, 8.84], [6.07, 11.1, 13.94], [1.35, 10.73, 7.73], [8.7, 3.86, 9.14], [6.92, 11.89, 3.88], [3.34, 3.96, 13.17], [7.82, 12.68, 13.06], [9.32, 12.02, 5.94], [2.62, 12.61, 4.78]], "Ge": [[2.95, 11.97, 12.03], [7.05, 3.4, 14.53], [4.46, 12.16, 8.82], [12.92, 10.04, 1.46], [13.09, 2.85, 2.95], [10.7, 3.28, 0.02], [11.85, 12.87, 13.14], [4.47, 11.35, 3.72], [0.72, 0.73, 3.09], [1.16, 12.9, 8.86], [2.73, 3.19, 4.59], [5.9, 8.41, 1.95], [5.07, 6.36, 5.33], [9.63, 3.94, 3.9], [5.71, 4.74, 12.89], [14.52, 5.79, 10.2], [2.17, 5.49, 7.49], [0.36, 9.71, 2.83]], "Te": [[7.04, 7.71, 4.19], [5.13, 4.24, 3.87], [10.1, 14.02, 10.31], [8.75, 4.75, 1.45], [13.6, 13.73, 7.79], [13.68, 8.28, 4.58], [12.71, 0.69, 13.24], [12.03, 7.72, 0.49], [11.96, 5.09, 3.54], [14.23, 9.45, 9.11], [11.4, 7.33, 7.52], [8.78, 1.89, 13.35], [0.49, 2.7, 1.36], [8.06, 11.27, 10.84], [3.01, 6.03, 1.39], [4.76, 10.03, 6.02], [14.65, 3.74, 11.88], [14.25, 5.25, 7.64], [7.88, 13.49, 2.02], [3.24, 3.15, 7.25], [5.8, 3.56, 10.58], [14.43, 13.32, 1.94], [5.1, 2.03, 1.03], [14.0, 1.7, 5.08], [11.21, 1.27, 1.92], [11.24, 5.07, 11.74], [1.24, 5.5, 4.4], [11.45, 12.67, 4.54], [7.11, 7.98, 8.57], [2.53, 6.35, 10.03], [7.54, 1.3, 3.11], [3.51, 9.41, 2.25], [9.02, 6.25, 10.42], [13.68, 11.12, 13.85], [8.1, 7.87, 13.64], [7.16, 0.21, 8.59], [10.65, 3.71, 7.33], [10.87, 8.75, 4.06], [13.51, 1.46, 9.07], [3.19, 0.2, 3.62], [2.89, 9.49, 11.42], [10.16, 10.75, 8.13]]}}, "density": {"method": "The volume that VASP's r²SCAN+rVV10 gave after the learned potential's quench.", "known_error": "It was about 4% under the measured density in 32 chalcogenide glasses and films.", "g_per_cm3": 5.16}, "thermal_conductivity": {"method": "Calculated by the harmonic theory of Allen and Feldman, in r²SCAN+rVV10 without spin, by our plane-wave PAW DFT code. That relaxed the cell's atoms again at its volume, to 0.003 eV/Å, and found its force constants by perturbation theory, at 300 eV and Γ. They were interpolated to 4×4×4 wavevectors, with the long-ranged forces of the Born charges. A mode's diffusivity sums its couplings to the others by the heat flux, and we gave that sum's delta function a Gaussian's standard deviation of 0.35 meV, which is four spacings of the lower half of the modes. The modes have Bose–Einstein statistics, and the structure is frozen at every temperature. Anharmonicity, the long free paths of sound waves, any electrons' heat and a film's interfaces are left out.", "known_error": "It usually reads low, and it failed its check on changes. For about 35 chalcogenide glasses and films at room temperature, it gave a median of about 0.75 of the measured value, and 0.6 to 1.15 for eight in ten. Most bulk selenides read about 0.7, as did Ge₂Sb₂Te₅, the best-measured film, while one laboratory's films and two Te-rich glasses mostly read high. It followed the changes among bulk Ge–Ga–Se glasses, but among like tellurides it did worse than assuming none. Other temperatures are unchecked, and many such glasses soften or crystallise below 600 K.", "at_300_k_w_per_m_k": 0.117, "along_x_y_and_z_at_300_k_w_per_m_k": [0.125, 0.103, 0.124], "by_temperature_w_per_m_k": {"100 K": 0.109, "150 K": 0.114, "200 K": 0.116, "250 K": 0.117, "300 K": 0.117, "400 K": 0.118, "500 K": 0.118, "600 K": 0.118}}, "dielectric_response": {"method": "Perturbation theory in r²SCAN+rVV10 by our DFT code, on one shifted k-point, with the ions' part from the harmonic modes at Γ. One soft mode can dominate that part in a cell.", "known_error": "These weren't checked against measurements, and defect levels in a quenched cell's gap can inflate them. In 99 chalcogenide cells the electronic constant was a median 6% above that of a method in VASP, and the static one 9%. In this cell, the program warned that the k-points may be too few for this response.", "electronic_dielectric_constant": 14.0, "static_dielectric_constant": 18.7, "mean_born_charges_e": {"As": 0.22, "Ge": 1.83, "Te": -1.01}}, "run_times": ["r²SCAN+rVV10 relaxation, perturbation theory with a field and Allen–Feldman sums in our DFT code (102 atoms): 2,656 s on 16 vCPUs (AMD EPYC)."]}